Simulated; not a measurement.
{"molecule": "RuMeF3", "what": "How trifluoro(methyl)ruthenium ionises, takes up an electron and breaks into ions, in the gas", "formula": "CH3F3Ru", "ligands": {"Me": "methyl"}, "about": "Each species is calculated as one molecule in vacuum, in its lowest form found. Molecules are chosen to fill series, and some have never been made.", "series": ["The ions of MMeF3, in the gas", "The ions of RuF3X, in the gas", "The ions of RuMe₄₋ₙFₙ, in the gas", "The ions of RuMeFₙ, in the gas", "Ions by the loss of Me from MMeF3, in the gas", "Ions by the loss of X from RuF3X, in the gas", "Ions by the loss of Me from RuMeFₙ, in the gas", "Ions by the loss of F from MMeF3, in the gas", "Ions by the loss of F from RuF3X, in the gas", "Ions by the loss of F from RuMeFₙ, in the gas"], "method": {"program": "PySCF 2.15.1, with density fitting. Our own code converges most of its orbitals, by direct minimisation, moves the atoms, and does some of its sums in a faster order.", "structures": "Relaxed in ωB97X-D3(BJ) and def2-TZVP (def2-SVP on C and H past 12 atoms), with core potentials beyond Kr, and with diffuse s and p functions for an anion. Differences of its forces gave the harmonic vibrations. Hirshfeld's charges and spins rest on spherical, spin-restricted Hartree–Fock atoms in their ground configurations, with fractional fillings.", "search": "A neutral's shapes, conformers and spins were searched with the learned potential OrbMol-v2, and then with DFT. Each ion was relaxed in its likely spins, first in def2-SVP, from the neutral's structure, from forms that the potential proposed and, with up to 8 atoms, from stretched and bent ones. It's the lowest form that any start reached, even if its bonds changed. Other isomers weren't searched for, and may lie lower. For RuMeF3⁺, a low form with other bonds that the search had passed over was then tried in ωB97M-V. Whatever its spin, such a further form is given only if, with the shared terms, it's over 0.05 eV below the first in ωB97M-V, and below it in another functional too.", "energies": "Differences of single points on those structures, with all electrons and scalar relativity (X2C), in x2c-TZVPPall with diffuse s, p and d functions (on H, x2c-TZVPall with a diffuse s). Each electronic state is the lowest found in ωB97X-D3(BJ), and the other methods start from it. Open shells are unrestricted, and so is a singlet where that was found to lower it. The main method is ωB97M-V, whose VV10 term is added after convergence, and B2GP-PLYP is a double hybrid. Each species has the spin that is lowest in ωB97M-V, unless all three other functionals put another lower. PBE0, and r²SCAN more so, tend to spread a hole or an extra electron too widely, which makes such ions too stable. An anion counts only if it holds its electron, in ωB97M-V and at its own structure, since the energy of one that doesn't depends on the basis.", "CCSD(T)": "On BHandHLYP's determinant of the same state, in x2c-QZVPPall with diffuse s to f functions (on H, x2c-TZVPPall with diffuse s and p). The empty orbitals are cut to the natural ones with fillings over about 10⁻⁴, and MP2 adds the rest. The valence is correlated, with the outer core of groups 1 to 12 and the filled d shell of groups 13 and 14. It isn't extrapolated to a complete basis.", "shared_terms": "Every method's value includes the same spin–orbit shift, from two-component X2C with Boettger's screening, in a split-valence basis, with 30% exact and 70% non-collinear Slater exchange, whose spin part is scaled where a transition metal's spin would otherwise change. In tests that scaling itself lowered a state by up to 0.14 eV (2% of an ionisation energy), and which states had it isn't recorded. The shift can also miss much of a degenerate level's lowering, which matters most in small radicals of heavy metals. Adiabatic values and thresholds are for 0 K, with the same unscaled zero-point energies. Vertical ones have none. An affinity is positive where the anion lies below the neutral.", "neutrals_whose_search_was_refined_in_PBE0-D3(BJ)_in_dft": ["RuF3", "CH3"]}, "checks_against_measurements": ["On 24 measured vertical ionisation energies of transition metals' compounds (d⁰ and d¹⁰ halides and oxides, metallocenes and two carbonyls), ωB97M-V is off by a mean of 0.22 eV (2.3%), which passes the limit of 5% that was set beforehand, as do its trends. It had no case like this one, so this counts as unchecked.", "On 23 measured adiabatic ionisation energies of transition metals' compounds (small oxides, carbonyls, Cp compounds and three monofluorides), ωB97M-V is off by a mean of 0.22 eV (2.9%), which passes the limit of 5% that was set beforehand, as do its trends. It had no case like this one, so this counts as unchecked.", "On 36 measured adiabatic electron affinities of transition metals' compounds (mostly oxides and carbonyls, with only two halides), ωB97M-V is off by a mean of 0.20 eV (9.8%), which passes the limit of 12% that was set beforehand, as do its trends. It had no case like this one, so this counts as unchecked.", "On 14 measured vertical detachment energies (two thirds of them of metal halides' closed-shell anions), ωB97M-V is off by a mean of 0.13 eV (2.7%), but that is too few to judge. It gave no value for 1 more. Its mean signed error is -2.0%, and its largest is 0.22 eV. Its differences between related molecules are 17% off, and 5 of the 5 that are clearly not zero have the right sign. The other methods' mean errors are PBE0-D3(BJ) 11.1% on 14, r²SCAN-D4 15.0% on 14, B2GP-PLYP-D3(BJ) 5.4% on 14, CCSD(T) 1.2% on 14.", "On 16 measured thresholds of dissociative ionisation (of halomethanes, three hydrides and three carbonyls), ωB97M-V is off by a mean of 0.25 eV (2.1%), which passes the limit of 3% that was set beforehand, as do its trends. It had no case like this one, so this counts as unchecked.", "Vertical affinities and the other thresholds have no check of their own."], "check_of_the_search": "120 of these molecules, of up to 25 atoms, were drawn at random and calculated again from other starts, with twice the search. Of 63 main-group ones, 59 kept their ionisation energies and adiabatic affinity within 0.05 eV (about 0.5% of an ionisation energy), and in 1 a value changed by over 0.2 eV or only one search found the ion. Of 57 with a transition metal, 54 kept their ionisation energies and adiabatic affinity within 0.05 eV (about 0.5% of an ionisation energy), and in none a value changed by over 0.2 eV or only one search found the ion.", "check_in_a_second_code": "Psi4 1.11 repeated ωB97M-V's single points for 56 small molecules drawn at random, from its own first guess and with no search for the electronic state. Of 99 adiabatic ionisation energies and affinities, 88 agree within 0.02 eV (about 0.2% of an ionisation energy, or 1% of an affinity), and 9 differ by over 0.1 eV. In 8 of those Psi4's total energies are the higher, as they would be if it stopped in a higher state. The median difference is 0.3 meV. ", "doubts": ["Some of these results are doubtful; see the notes after them."], "ionisation": {"vertical_ionisation_energy": {"eV": {"ωB97M-V": 10.31, "PBE0-D3(BJ)": 10.06, "r²SCAN-D4": 9.65, "B2GP-PLYP-D3(BJ)": 10.12, "CCSD(T)": 10.16}, "agreement": "They agree on its sign, and span 0.66 eV (6% of ωB97M-V's).", "of_which_eV": {"spin–orbit": 0.01}}, "adiabatic_ionisation_energy": {"the_ion_is": "rearranged", "eV": {"ωB97M-V": 9.72, "PBE0-D3(BJ)": 9.93, "r²SCAN-D4": 10.19, "B2GP-PLYP-D3(BJ)": 10.0, "CCSD(T)": 9.98}, "agreement": "They agree on its sign, and span 0.47 eV (5% of ωB97M-V's).", "of_which_eV": {"zero-point": 0.06}}, "the_ion's_relaxation_from_the_neutral's_structure_in_ωB97M-V_eV": -0.63, "the_orbital_that_is_emptied_in_ωB97M-V": {"percent_on": {"Ru 4d": 79, "F 2p": 15}, "rms_radius_Å": 1.2, "without_that_electron_it_is_a": "quartet"}, "notes": ["RuMeF3⁺ has 1 stretched or broken Ru–C bond (3.20 Å) and 1 new C–F contact at a bonding distance (1.48 Å).", "A spectrum is unlikely to show the adiabatic value, since that form is so unlike the neutral, and a barrier may lie between them.", "In the search's def2-SVP, the lowest form with the neutral's bonds is a doublet 0.2 eV higher, which may not be a minimum."]}, "attachment": {"vertical_electron_affinity": {"eV": {"ωB97M-V": 2.24, "PBE0-D3(BJ)": 2.01, "r²SCAN-D4": 1.73, "B2GP-PLYP-D3(BJ)": 2.11, "CCSD(T)": 2.15}, "agreement": "They agree on its sign, and span 0.51 eV (23% of ωB97M-V's).", "of_which_eV": {"spin–orbit": 0.02}}, "adiabatic_electron_affinity": {"eV": {"ωB97M-V": 3.17, "PBE0-D3(BJ)": 3.03, "r²SCAN-D4": 2.96, "B2GP-PLYP-D3(BJ)": 3.16, "CCSD(T)": 3.25}, "agreement": "They agree on its sign, and span 0.29 eV (9% of ωB97M-V's).", "of_which_eV": {"zero-point": 0.06, "spin–orbit": -0.01}}, "anion's_vertical_detachment_energy": {"eV": {"ωB97M-V": 4.04, "PBE0-D3(BJ)": 3.73, "r²SCAN-D4": 3.49, "B2GP-PLYP-D3(BJ)": 3.91, "CCSD(T)": 3.93}, "agreement": "They agree on its sign, and span 0.55 eV (14% of ωB97M-V's).", "of_which_eV": {"spin–orbit": 0.0}}, "the_ion's_relaxation_from_the_neutral's_structure_in_ωB97M-V_eV": -0.9, "the_extra_electron's_orbital_in_the_relaxed_anion_in_ωB97M-V": {"percent_on": {"Ru 4d": 77, "Ru 5s": 13, "F 2p": 4, "C 2p": 4}, "rms_radius_Å": 1.2, "without_that_electron_it_is_a": "quintet"}}, "breaking": {"a_threshold_is": "The least energy that an electron has to bring, for two parts at rest in their lowest forms. An ion can appear later than that, since no barrier or rate of breaking is calculated, and attachment happens only at the molecule's resonances, which aren't calculated either. A negative threshold means that the step gives out energy. To break a bond into neutrals or an ion pair, an electron usually has to excite the molecule first, which can take several eV more than the energy given. Only the breaks that are listed were calculated, and another, such as one within a ligand or the loss of H2 or HX, may need less.", "breaks": [{"parts": [{"species": "RuF3", "name": "ruthenium trifluoride", "spins": {"RuF3": "quartet", "RuF3⁺": "triplet", "RuF3⁻": "quintet"}, "in_ωB97M-V_eV": {"adiabatic ionisation energy": 10.71, "adiabatic electron affinity": 2.99}}, {"species": "CH3", "name": "methyl radical", "spins": {"CH3": "doublet", "CH3⁺": "singlet", "CH3⁻": "singlet"}, "in_ωB97M-V_eV": {"adiabatic ionisation energy": 9.74, "adiabatic electron affinity": 0.05}}], "thresholds": [{"bond dissociation energy at 0 K": "RuMeF3 → RuF3 + CH3", "eV": {"ωB97M-V": 2.02, "PBE0-D3(BJ)": 2.04, "r²SCAN-D4": 2.13, "B2GP-PLYP-D3(BJ)": 2.05, "CCSD(T)": 2.09}, "agreement": "They agree on its sign, and span 0.11 eV (5% of ωB97M-V's).", "of_which_eV": {"zero-point": -0.2, "spin–orbit": -0.02}}, {"dissociative ionisation": "e⁻ + RuMeF3 → RuF3⁺ + CH3 + 2 e⁻", "eV": {"ωB97M-V": 12.74, "PBE0-D3(BJ)": 12.65, "r²SCAN-D4": 12.47, "B2GP-PLYP-D3(BJ)": 12.64, "CCSD(T)": 12.79}, "agreement": "They agree on its sign, and span 0.32 eV (3% of ωB97M-V's).", "of_which_eV": {"zero-point": -0.19, "spin–orbit": -0.08}, "dissociation_energy_of_RuMeF3⁺_into_these_in_ωB97M-V_eV": 3.1}, {"dissociative ionisation": "e⁻ + RuMeF3 → RuF3 + CH3⁺ + 2 e⁻", "eV": {"ωB97M-V": 11.76, "PBE0-D3(BJ)": 12.03, "r²SCAN-D4": 12.29, "B2GP-PLYP-D3(BJ)": 11.82, "CCSD(T)": 11.9}, "agreement": "They agree on its sign, and span 0.53 eV (5% of ωB97M-V's).", "of_which_eV": {"zero-point": -0.16, "spin–orbit": -0.02}, "dissociation_energy_of_RuMeF3⁺_into_these_in_ωB97M-V_eV": 2.06}, {"dissociative attachment": "e⁻ + RuMeF3 → RuF3⁻ + CH3", "eV": {"ωB97M-V": -0.97, "PBE0-D3(BJ)": -0.74, "r²SCAN-D4": -0.53, "B2GP-PLYP-D3(BJ)": -0.97, "CCSD(T)": -1.02}, "agreement": "They agree on its sign, and span 0.49 eV (51% of ωB97M-V's).", "of_which_eV": {"zero-point": -0.25, "spin–orbit": 0.01}, "dissociation_energy_of_RuMeF3⁻_into_these_in_ωB97M-V_eV": 2.21}, {"dissociative attachment": "e⁻ + RuMeF3 → RuF3 + CH3⁻", "eV": {"ωB97M-V": 1.97, "PBE0-D3(BJ)": 2.12, "r²SCAN-D4": 2.26, "B2GP-PLYP-D3(BJ)": 2.1, "CCSD(T)": 2.04}, "agreement": "They agree on its sign, and span 0.29 eV (15% of ωB97M-V's).", "of_which_eV": {"zero-point": -0.23, "spin–orbit": -0.02}, "dissociation_energy_of_RuMeF3⁻_into_these_in_ωB97M-V_eV": 5.14}, {"ion pair": "e⁻ + RuMeF3 → RuF3⁻ + CH3⁺ + e⁻", "eV": {"ωB97M-V": 8.77, "PBE0-D3(BJ)": 9.25, "r²SCAN-D4": 9.62, "B2GP-PLYP-D3(BJ)": 8.81, "CCSD(T)": 8.79}, "agreement": "They agree on its sign, and span 0.85 eV (10% of ωB97M-V's).", "of_which_eV": {"zero-point": -0.21, "spin–orbit": 0.01}}]}, {"parts": [{"species": "RuMeF2", "name": "difluoro(methyl)ruthenium", "spins": {"RuMeF2": "quartet", "RuMeF2⁺": "quintet", "RuMeF2⁻": "triplet"}, "in_ωB97M-V_eV": {"adiabatic ionisation energy": 9.76, "adiabatic electron affinity": 1.94}}, {"species": "F", "name": "fluorine atom", "spins": {"F": "doublet", "F⁺": "triplet", "F⁻": "singlet"}, "in_ωB97M-V_eV": {"adiabatic ionisation energy": 17.43, "adiabatic electron affinity": 3.34}}], "thresholds": [{"bond dissociation energy at 0 K": "RuMeF3 → RuMeF2 + F", "eV": {"ωB97M-V": 3.24, "PBE0-D3(BJ)": 3.2, "r²SCAN-D4": 3.56, "B2GP-PLYP-D3(BJ)": 3.2, "CCSD(T)": 3.21}, "agreement": "They agree on its sign, and span 0.36 eV (11% of ωB97M-V's).", "of_which_eV": {"zero-point": -0.08, "spin–orbit": 0.0}}, {"dissociative ionisation": "e⁻ + RuMeF3 → RuMeF2⁺ + F + 2 e⁻", "eV": {"ωB97M-V": 13.0, "PBE0-D3(BJ)": 12.75, "r²SCAN-D4": 12.85, "B2GP-PLYP-D3(BJ)": 12.83, "CCSD(T)": 12.85}, "agreement": "They agree on its sign, and span 0.25 eV (2% of ωB97M-V's).", "of_which_eV": {"zero-point": -0.09, "spin–orbit": 0.01}, "dissociation_energy_of_RuMeF3⁺_into_these_in_ωB97M-V_eV": 3.27}, {"dissociative ionisation": "e⁻ + RuMeF3 → RuMeF2 + F⁺ + 2 e⁻", "eV": {"ωB97M-V": 20.67, "PBE0-D3(BJ)": 20.63, "r²SCAN-D4": 21.08, "B2GP-PLYP-D3(BJ)": 20.56, "CCSD(T)": 20.53}, "agreement": "They agree on its sign, and span 0.55 eV (3% of ωB97M-V's).", "of_which_eV": {"zero-point": -0.08, "spin–orbit": 0.01}, "dissociation_energy_of_RuMeF3⁺_into_these_in_ωB97M-V_eV": 10.95}, {"dissociative attachment": "e⁻ + RuMeF3 → RuMeF2⁻ + F", "eV": {"ωB97M-V": 1.3, "PBE0-D3(BJ)": 1.45, "r²SCAN-D4": 1.82, "B2GP-PLYP-D3(BJ)": 1.32, "CCSD(T)": 1.3}, "agreement": "They agree on its sign, and span 0.52 eV (40% of ωB97M-V's).", "of_which_eV": {"zero-point": -0.12, "spin–orbit": 0.0}, "dissociation_energy_of_RuMeF3⁻_into_these_in_ωB97M-V_eV": 4.48}, {"dissociative attachment": "e⁻ + RuMeF3 → RuMeF2 + F⁻", "eV": {"ωB97M-V": -0.09, "PBE0-D3(BJ)": -0.02, "r²SCAN-D4": 0.27, "B2GP-PLYP-D3(BJ)": -0.16, "CCSD(T)": -0.13}, "agreement": "They disagree on its sign, and span 0.43 eV (478% of ωB97M-V's).", "of_which_eV": {"zero-point": -0.08, "spin–orbit": 0.01}, "dissociation_energy_of_RuMeF3⁻_into_these_in_ωB97M-V_eV": 3.08}, {"ion pair": "e⁻ + RuMeF3 → RuMeF2⁺ + F⁻ + e⁻", "eV": {"ωB97M-V": 9.67, "PBE0-D3(BJ)": 9.53, "r²SCAN-D4": 9.56, "B2GP-PLYP-D3(BJ)": 9.48, "CCSD(T)": 9.5}, "agreement": "They agree on its sign, and span 0.19 eV (2% of ωB97M-V's).", "of_which_eV": {"zero-point": -0.09, "spin–orbit": 0.01}}]}], "notes": ["In ωB97M-V the lowest dissociative ionisation here is e⁻ + RuMeF3 → RuF3 + CH3⁺ + 2 e⁻, at 11.76 eV. It's the lowest in the other methods too.", "In ωB97M-V the lowest dissociative attachment here is e⁻ + RuMeF3 → RuF3⁻ + CH3, at -0.97 eV. It's the lowest in the other methods too."]}, "structures": [{"species": "RuMeF3", "spin": "triplet", "⟨S²⟩_in_ωB97M-V": 2.01, "spins_relaxed": ["singlet", "triplet", "quintet"], "electronic_energies_of_other_low_spins_over_this_one_eV": {"singlet": {"ωB97M-V": 0.05, "PBE0-D3(BJ)": 0.19, "r²SCAN-D4": 0.28, "B2GP-PLYP-D3(BJ)": 0.1}}, "starts_relaxed": {"by the learned potential": 54, "by DFT": 16}, "in_ωB97X-D3(BJ)": {"parts": [{"part": "Ru", "count": 1, "Hirshfeld_charge_e": 0.79, "Hirshfeld_spin": 1.61}, {"part": "Me", "count": 1, "distances_Å": {"Ru–C": 2.002}, "Hirshfeld_charge_e": 0.01, "Hirshfeld_spin": -0.03}, {"part": "F", "count": 2, "distances_Å": {"Ru–F": 1.846}, "Hirshfeld_charge_e": -0.27, "Hirshfeld_spin": 0.18}, {"part": "F", "count": 1, "distances_Å": {"Ru–F": 1.841}, "Hirshfeld_charge_e": -0.25, "Hirshfeld_spin": 0.06}], "angles_degrees": {"C–Ru–F": [94, 97], "F–Ru–F": [98, 161]}, "zero_point_energy_eV": 1.166, "harmonic_wavenumbers_cm⁻¹": "66 123 147 185 194 205 601 654 677 695 814 833 1282 1438 1452 3062 3176 3206", "atoms_Å": "Ru 0.000 0.000 0.000; C 0.044 -1.412 -1.419; H -0.075 -2.370 -0.915; H -0.788 -1.207 -2.090; H 1.007 -1.339 -1.931; F -0.531 1.339 -1.155; F 1.031 -0.977 1.179; F -1.656 -0.433 0.678"}}, {"species": "RuMeF3⁺", "spin": "doublet", "⟨S²⟩_in_ωB97M-V": 1.47, "spins_relaxed": ["doublet", "quartet"], "electronic_energies_of_other_low_spins_over_this_one_eV": {"quartet": {"ωB97M-V": 0.44, "PBE0-D3(BJ)": -0.02, "r²SCAN-D4": -0.61, "B2GP-PLYP-D3(BJ)": 0.0}}, "starts_relaxed": {"by the learned potential": 24, "by DFT": 15}, "in_ωB97X-D3(BJ)": {"parts": [{"part": "Ru", "count": 1, "Hirshfeld_charge_e": 1.0, "Hirshfeld_spin": 0.76}, {"part": "Me", "count": 1, "distances_Å": {"Ru–C": 3.196}, "Hirshfeld_charge_e": 0.36, "Hirshfeld_spin": 0.0}, {"part": "F", "count": 1, "distances_Å": {"Ru–F": 1.782}, "Hirshfeld_charge_e": -0.17, "Hirshfeld_spin": 0.1}, {"part": "F", "count": 1, "distances_Å": {"Ru–F": 2.069}, "Hirshfeld_charge_e": -0.03, "Hirshfeld_spin": 0.02}, {"part": "F", "count": 1, "distances_Å": {"Ru–F": 1.779}, "Hirshfeld_charge_e": -0.16, "Hirshfeld_spin": 0.13}], "angles_degrees": {"C–Ru–F": [21, 86, 98], "F–Ru–F": [93, 95, 169]}, "zero_point_energy_eV": 1.225, "harmonic_wavenumbers_cm⁻¹": "34 96 109 134 152 204 357 714 792 826 1161 1170 1468 1471 1480 3110 3241 3248", "atoms_Å": "Ru 0.000 0.000 0.000; C -0.244 -2.870 -1.385; H -0.686 -3.281 -0.481; H -0.966 -2.445 -2.078; H 0.459 -3.547 -1.862; F -0.742 0.645 -1.486; F 0.601 -1.742 -0.943; F 0.459 -0.544 1.630"}}, {"species": "RuMeF3⁻", "spin": "quartet", "⟨S²⟩_in_ωB97M-V": 3.76, "spins_relaxed": ["doublet", "quartet", "sextet"], "electronic_energies_of_other_low_spins_over_this_one_eV": {"doublet": {"ωB97M-V": 0.45, "PBE0-D3(BJ)": 0.6, "r²SCAN-D4": 0.75, "B2GP-PLYP-D3(BJ)": 0.62}}, "starts_relaxed": {"by the learned potential": 60, "by DFT": 19}, "in_ωB97X-D3(BJ)": {"parts": [{"part": "Ru", "count": 1, "Hirshfeld_charge_e": 0.47, "Hirshfeld_spin": 2.56}, {"part": "Me", "count": 1, "distances_Å": {"Ru–C": 2.069}, "Hirshfeld_charge_e": -0.3, "Hirshfeld_spin": 0.05}, {"part": "F", "count": 2, "distances_Å": {"Ru–F": 1.905}, "Hirshfeld_charge_e": -0.37, "Hirshfeld_spin": 0.13}, {"part": "F", "count": 1, "distances_Å": {"Ru–F": 1.971}, "Hirshfeld_charge_e": -0.44, "Hirshfeld_spin": 0.13}], "angles_degrees": {"C–Ru–F": [89, 165], "F–Ru–F": [92, 173]}, "zero_point_energy_eV": 1.109, "harmonic_wavenumbers_cm⁻¹": "86 102 176 187 222 233 484 532 561 585 649 729 1191 1450 1453 3010 3100 3145", "atoms_Å": "Ru 0.000 0.000 0.000; C 0.810 -1.049 -1.589; H 0.940 -2.104 -1.337; H 0.197 -0.937 -2.486; H 1.800 -0.612 -1.785; F -0.691 1.271 -1.240; F 0.904 -1.180 1.192; F -1.166 0.670 1.441"}}], "notes_on_the_results": {"doubts": ["The singlet of RuMeF3 lies too close to its triplet to be sure of its spin.", "The methods disagree on the spin of RuMeF3⁺: the quartet is lower in PBE0-D3(BJ) and r²SCAN-D4, by up to 0.61 eV. The relaxed RuMeF3⁺ is taken as the doublet in every method.", "In ωB97M-V, RuMeF3⁺ is a mixture of spins (⟨S²⟩ is 1.47, against 0.75 for a pure doublet), and no energy is corrected for that.", "The run of RuMeF3⁺ with spin–orbit coupling didn't converge in its own spin, so its values lack that shift.", "The methods disagree on the spin of RuF3⁺: the quintet is lower in PBE0-D3(BJ) and r²SCAN-D4, by up to 0.10 eV. The relaxed RuF3⁺ is taken as the triplet in every method.", "The triplet of RuMeF2⁺ lies too close to its quintet to be sure of its spin.", "In r²SCAN-D4 the adiabatic ionisation energy is above the vertical one, by up to 0.49 eV in electronic energy, which a method's own lowest structures and states couldn't give. These are single points on ωB97X-D3(BJ)'s, so at least one of the two values is poor there."]}, "run_times": ["search over shapes, conformers and spins, with the learned potential OrbMol-v2, 2 runs (7 to 8 atoms): 29 to 35 s each on 4 vCPUs (AMD EPYC).", "ωB97X-D3(BJ) relaxations of a neutral species, with its vibrations, and its single points in four functionals and with spin–orbit coupling, and its ions at that structure, its Hartree–Fock orbitals and its dipole in small fields, in PySCF, 5 runs (1 to 8 atoms): 14 to 2,331 s each on 4 vCPUs (AMD EPYC, Intel Xeon).", "CCSD(T) in a quadruple-zeta basis, in PySCF, 18 runs (4 to 8 atoms): 284 to 2,305 s each on 16 vCPUs (AMD EPYC, Intel Xeon).", "search over the ions' shapes, conformers and spins, with the learned potential OrbMol-v2, 4 runs (4 to 8 atoms): 24 to 46 s each on 4 vCPUs (AMD EPYC, Intel Xeon).", "ωB97X-D3(BJ) relaxations of a cation, with its vibrations, and its single points in four functionals and with spin–orbit coupling, in PySCF, 5 runs (1 to 8 atoms): 10 to 2,387 s each on 4 vCPUs (AMD EPYC, Intel Xeon).", "ωB97X-D3(BJ) relaxations of an anion, with its vibrations, and its single points in four functionals and with spin–orbit coupling, in PySCF, 5 runs (1 to 8 atoms): 13 to 1,758 s each on 4 vCPUs (AMD EPYC, Intel Xeon).", "ωB97X-D3(BJ) relaxations of a cation, with a single point in ωB97M-V, in PySCF (8 atoms): 69 s on 4 vCPUs (AMD EPYC).", "CCSD(T) in a quadruple-zeta basis, in PySCF, 6 runs (1 to 4 atoms): 7 to 14 s each on 4 vCPUs (AMD EPYC)."]}